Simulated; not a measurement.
{"formula": "Rb2NaAcCl6", "space_group": "P2_1/c", "property": "orbital make-up of the electronic states", "method": {"name": "r²SCAN+rVV10, with Löwdin's projections of the states", "program": "our DFT code", "known_error": "In our tests on 61 crystals, our DFT code and VASP agreed within 0.05 eV on a centre and 1 point on a share nine times in ten, but another choice of orbitals often changes a share by 10 to 60% of itself, and typically moves a centre by 0.1 eV, or by 0.3 for an early metal's d and 0.7 for a metal's p."}, "notes": ["Our DFT code projects the states on free atoms' orbitals, made orthogonal by Löwdin's method, and our own script averages over energy, so counts and shares are approximate.", "A shell's centre is the mean energy of the middle 80% of its filled states, over all its element's atoms, and its marks are the means around their 10% and 90% points. Its count includes its share of the bonds, so a formally empty shell has one too.", "Energies are from the valence-band top, and states are counted down to −12 eV, or −17 for Rb 4p, Ac 6d and Cl 3p. A shell may have gaps between its marks, so its centre is a mean and needn't be a level. Weight in a distant band can pull a mark far out, and the centre too.", "The shares of the highest filled and the lowest empty state are means over any states that are degenerate with them. Those within 0.3 eV can differ, since a flatter band nearby can outweigh that state.", "The d shell of Ac is wide enough to take in part of the neighbours' states, so its weight in the filled states can be too high.", "The f shell of Ac is empty in the free atom, so its count is mixed in from other states, and its weight in the filled states depends much on the projection.", "These states are calculated without spin–orbit coupling, which would split Rb 4p.", "The remaining notes are on the crystal's structure and ground state.", "The gap of a halide in r²SCAN+rVV10 is typically 25 to 35% too narrow, by our tests."], "caution": "Some of these results are doubtful; see the notes after them.", "values": {"filled_shells": {"Rb 4p": {"electrons_per_atom": 6.0, "centre_eV": -8.09, "lower_mark_eV": -8.1, "upper_mark_eV": -8.0}, "Ac 6d": {"electrons_per_atom": 1.6, "centre_eV": null, "lower_mark_eV": null, "upper_mark_eV": -0.6}, "Ac 5f": {"electrons_per_atom": 0.5, "centre_eV": -0.61, "lower_mark_eV": -6.6, "upper_mark_eV": -0.1}, "Cl 3p": {"electrons_per_atom": 5.6, "centre_eV": -0.6, "lower_mark_eV": -1.4, "upper_mark_eV": -0.1}}, "shares_within_0.3_eV_of_the_valence_band_top_percent": {"Cl 3p": 96, "Ac 5f": 2, "the rest": 2}, "shares_within_0.3_eV_of_the_conduction_band_bottom_percent": {"Ac 6d": 4, "Cl 3p": 2, "the rest": 94}, "shares_of_the_highest_filled_state_percent": {"Cl 3p": 98, "the rest": 1}, "shares_of_the_lowest_empty_state_percent": {"the rest": 99}}, "structure": {"cell": {"a": 7.47, "b": 7.884, "c": 12.966, "beta": 123.8}, "sites": [["Rb", "4e", 0.2223, 0.0719, 0.7475], ["Na", "2a", 0, 0, 0], ["Ac", "2d", 0.5, 0, 0.5], ["Cl", "4e", 0.139, 0.2009, 0.4498], ["Cl", "4e", 0.2511, 0.6969, 0.4495], ["Cl", "4e", 0.3442, 0.0277, 0.2432]], "relaxed_in": "r²SCAN+rVV10", "starting_structure": "a calculated one from the Alexandria database"}, "ground_state": {"method": "r²SCAN+rVV10", "program": "our DFT code", "energy_above_hull_meV_per_atom": 61, "magnetic_order": "none"}, "notes_on_the_results": {"notes": ["Part of Ac 6d lies far down, among the s bands, which pull its lower mark down to −12.9 eV, and can pull its centre too, which comes out at −3.41 eV, so neither is given as a value.", "The highest energy at which Rb 4p holds most of the states is −8.01 eV, and the next band begins 6.15 eV above that.", "The rest of the states lies in shells that aren't named, such as most elements' outer s, or in no orbital, as between the atoms. At the conduction-band bottom it is so large that the named shells are a poor description. Most metals' empty p shells aren't projected on, so their neighbours' counts and shares take in part of that weight."]}, "run_times": {"this_property": ["Our DFT code, r²SCAN+rVV10 single point with density of states (20 atoms, 48 k-points, 336-point k-mesh for the density of states): 75 s on 16 vCPUs (Intel Xeon)."]}}